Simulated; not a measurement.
{"formula": "Ti4Nb2Zn3C3", "space_group": "C2/c", "property": "electric field gradients and quadrupole couplings", "method": {"name": "r²SCAN", "program": "dft", "known_error": "In our tests on 74 crystals, 83 quadrupole couplings of various elements lay typically 10% from the measured ones, and within 25% four times in five, though small ones can be far off."}, "notes": ["The gradients are for atoms at rest. Vzz is the tensor's principal value of largest size. A coupling is the size of eQVzz/h, for the isotope's tabulated quadrupole moment Q (Stone, IAEA, INDC(NDS)-0833, 2021). A site's number counts its element's sites in the structure's order."], "caution": "Some of these results are doubtful; see the notes after them.", "structure": {"cell": {"a": 9.203, "b": 5.314, "c": 13.859, "beta": 102.93}, "sites": [["Ti", "8f", 0.1112, 0.0846, 0.0826], ["Ti", "8f", 0.2227, 0.0827, 0.4174], ["Nb", "8f", 0.0512, 0.4168, 0.9049], ["Zn", "4e", 0, 1.0148, 0.25], ["Zn", "8f", 0.2137, 0.3698, 0.249], ["C", "4c", 0.25, 0.25, 0], ["C", "8f", 0.0826, 0.252, 0.5001]], "relaxed_in": "r²SCAN", "starting_structure": "a calculated one from the Open Quantum Materials Database"}, "values": {"sites": {"Ti1": {"Vzz_1e21_V_per_m2": 1.32, "asymmetry": 0.95, "isotope": "49Ti", "quadrupole_coupling_size_MHz": 7.88, "highest_NQR_line_MHz": 1.53}, "Ti2": {"Vzz_1e21_V_per_m2": 1.31, "asymmetry": 0.87, "isotope": "49Ti", "quadrupole_coupling_size_MHz": 7.85, "highest_NQR_line_MHz": 1.55}, "Nb": {"Vzz_1e21_V_per_m2": 10.1, "asymmetry": 0.03, "Vzz_axis": "at 52° to its shortest bond (to C)", "isotope": "93Nb", "quadrupole_coupling_size_MHz": 78.1, "highest_NQR_line_MHz": 13.0}, "Zn1": {"Vzz_1e21_V_per_m2": -6.53, "asymmetry": 0.66, "isotope": "67Zn", "quadrupole_coupling_size_MHz": 19.3, "highest_NQR_line_MHz": 5.39}, "Zn2": {"Vzz_1e21_V_per_m2": -6.58, "asymmetry": 0.64, "isotope": "67Zn", "quadrupole_coupling_size_MHz": 19.4, "highest_NQR_line_MHz": 5.45}, "C1": {"Vzz_1e21_V_per_m2": 0.46, "asymmetry": 0.33}, "C2": {"Vzz_1e21_V_per_m2": 0.38, "asymmetry": 0.76}}}, "ground_state": {"method": "r²SCAN", "program": "dft", "energy_above_hull_meV_per_atom": 65, "magnetic_order": "none"}, "notes_on_the_results": {"notes": ["Among the atoms of Nb, Vzz lies along 2 different directions.", "By Löwdin's projections, Nb's d orbitals hold 4.22 electrons, and dxy + dx²−y² − (dxz + dyz)/2 − dz² is +0.20, with z along the axis of Vzz. These counts move charge from anions to cations, so they compare only between sites with like neighbours, and to about 0.03 electron. A positive imbalance makes Vzz more positive, but uneven p orbitals, which aren't counted, often outweigh it.", "At Ti1, Ti2, Zn1, Zn2, C1 and C2, a coarser mesh of k-points may change the gradient by up to a quarter, or by 0.04 × 10²¹ V/m² where it is small.", "Where the asymmetry is near 1, Vzz's sign and axis say little."]}, "run_times": {"this_property": ["r²SCAN single point with electric field gradients, 2 runs (24 atoms): 21 s (300 k-points) and 59 s (576 k-points) on 16 vCPUs.", "r²SCAN single point (24 atoms, 300 k-points): 53 s on 16 vCPUs (AMD EPYC).", "Together these used 35 vCPU-minutes."]}}